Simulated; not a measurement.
{"material": "amorphous Sb₁₇As₁₃Te₇₀", "nominal_atomic_percent": {"As": 13.0, "Sb": 17.0, "Te": 70.0}, "how_its_cells_were_made": "A learned potential (a NEP) cooled 6 melts of about 100 atoms (starting temperature 1200 K) at 0.7 to 2.1 K/ps, under 0.3 GPa, and another, PET-MAD, annealed them. VASP, in r²SCAN+rVV10 without spin, then relaxed each glass's atoms and volume at 0 K. The melts were cooled under a load, which was chosen to bring six trial glasses near their measured densities. So fast a quench leaves more disorder than a real glass has, and the composition may really crystallise or unmix.", "remarks": ["Some of these results are doubtful; see the notes after them."], "cell": "Number 3 of 5. One cell's values scatter about the glass's.", "atoms_in_the_cell": {"As": 13, "Sb": 17, "Te": 70}, "structure": {"method": "A learned potential's quench, last relaxed in r²SCAN+rVV10 by our DFT code.", "cubic_cell_side_angstrom": 15.088, "positions_angstrom": {"As": [[1.0, 8.16, 3.54], [12.28, 0.38, 11.74], [0.7, 2.17, 11.63], [1.32, 8.58, 5.97], [6.95, 2.86, 0.57], [13.07, 8.27, 5.38], [1.61, 6.11, 6.14], [8.09, 4.57, 14.31], [12.97, 13.64, 3.89], [10.76, 14.42, 4.63], [6.75, 11.43, 7.82], [5.13, 12.36, 9.51], [11.74, 0.39, 14.18]], "Sb": [[2.69, 0.38, 9.48], [4.49, 10.46, 3.96], [4.3, 14.89, 6.26], [14.96, 9.95, 13.06], [4.85, 6.4, 12.08], [8.87, 8.99, 2.34], [14.44, 0.44, 6.98], [13.06, 4.54, 4.18], [14.42, 6.87, 0.77], [6.08, 14.09, 0.15], [10.79, 11.98, 9.22], [4.13, 2.62, 13.62], [8.62, 2.93, 2.7], [5.36, 10.3, 12.68], [0.98, 11.63, 5.11], [6.77, 6.6, 0.45], [2.0, 13.9, 1.19]], "Te": [[10.01, 14.79, 2.06], [6.68, 4.2, 12.1], [0.67, 7.07, 13.29], [8.77, 5.73, 9.04], [5.49, 0.31, 8.86], [1.49, 3.41, 3.58], [9.75, 12.07, 5.21], [10.65, 3.82, 5.43], [3.67, 11.85, 0.39], [10.92, 9.01, 6.81], [14.44, 13.25, 10.51], [14.42, 9.26, 8.9], [8.92, 9.94, 10.26], [3.51, 7.86, 2.79], [2.3, 6.21, 8.64], [3.81, 9.33, 6.48], [7.01, 12.29, 11.45], [8.57, 13.33, 7.91], [4.71, 4.66, 7.86], [12.05, 7.1, 3.29], [4.32, 6.23, 5.14], [7.43, 5.45, 3.1], [13.87, 1.03, 4.27], [2.2, 13.92, 4.04], [8.59, 1.63, 10.22], [4.16, 5.84, 14.83], [9.59, 1.85, 7.53], [5.94, 12.63, 5.6], [2.96, 3.51, 11.13], [0.01, 3.03, 7.97], [13.77, 6.02, 6.63], [10.47, 13.61, 11.57], [0.76, 4.35, 0.99], [6.98, 9.07, 4.46], [2.22, 9.3, 14.58], [0.31, 10.53, 2.62], [12.72, 13.13, 14.85], [12.87, 9.64, 15.07], [7.34, 3.66, 6.57], [7.09, 1.45, 4.62], [1.13, 11.11, 10.02], [9.11, 7.1, 6.48], [7.24, 10.69, 0.75], [9.28, 11.92, 14.47], [7.13, 8.04, 12.59], [7.45, 14.1, 2.83], [13.61, 1.97, 0.17], [5.29, 0.15, 12.52], [11.88, 15.05, 8.08], [11.57, 3.62, 1.22], [13.52, 12.32, 6.1], [8.03, 0.93, 14.25], [10.94, 10.74, 2.97], [10.71, 7.64, 10.33], [2.41, 2.49, 6.64], [6.18, 6.88, 9.02], [11.64, 4.0, 8.51], [1.53, 1.43, 14.04], [13.9, 3.87, 12.45], [12.61, 9.84, 10.97], [11.9, 5.93, 14.84], [10.56, 9.7, 13.38], [4.25, 9.79, 10.14], [4.2, 3.95, 3.51], [13.49, 5.56, 10.27], [3.03, 13.75, 11.77], [4.16, 0.71, 1.44], [10.81, 2.69, 11.35], [2.48, 13.23, 7.7], [15.03, 13.22, 13.33]]}}, "density": {"method": "The volume that VASP's r²SCAN+rVV10 gave after the learned potential's quench.", "known_error": "It was about 4% under the measured density in 32 chalcogenide glasses and films.", "g_per_cm3": 5.79}, "thermal_conductivity": {"method": "Calculated by the harmonic theory of Allen and Feldman, in r²SCAN+rVV10 without spin, by our plane-wave PAW DFT code. That relaxed the cell's atoms again at its volume, to 0.003 eV/Å, and found its force constants by perturbation theory, at 300 eV and Γ. They were interpolated to 4×4×4 wavevectors, with the long-ranged forces of the Born charges. A mode's diffusivity sums its couplings to the others by the heat flux, and we gave that sum's delta function a Gaussian's standard deviation of 0.27 meV, which is four spacings of the lower half of the modes. The modes have Bose–Einstein statistics, and the structure is frozen at every temperature. Anharmonicity, the long free paths of sound waves, any electrons' heat and a film's interfaces are left out.", "known_error": "It usually reads low, and it failed its check on changes. For about 35 chalcogenide glasses and films at room temperature, it gave a median of about 0.75 of the measured value, and 0.6 to 1.15 for eight in ten. Most bulk selenides read about 0.7, as did Ge₂Sb₂Te₅, the best-measured film, while one laboratory's films and two Te-rich glasses mostly read high. It followed the changes among bulk Ge–Ga–Se glasses, but among like tellurides it did worse than assuming none. Other temperatures are unchecked, and many such glasses soften or crystallise below 600 K.", "at_300_k_w_per_m_k": 0.142, "along_x_y_and_z_at_300_k_w_per_m_k": [0.146, 0.149, 0.132], "by_temperature_w_per_m_k": {"100 K": 0.134, "150 K": 0.139, "200 K": 0.141, "250 K": 0.142, "300 K": 0.142, "400 K": 0.143, "500 K": 0.143, "600 K": 0.143}}, "dielectric_response": {"method": "Perturbation theory in r²SCAN+rVV10 by our DFT code, on one shifted k-point, with the ions' part from the harmonic modes at Γ. One soft mode can dominate that part in a cell.", "known_error": "These weren't checked against measurements, and defect levels in a quenched cell's gap can inflate them. In 99 chalcogenide cells the electronic constant was a median 6% above that of a method in VASP, and the static one 9%. In this cell, the program warned that the k-points may be too few for this response.", "electronic_dielectric_constant": 23.5, "static_dielectric_constant": 54.1, "mean_born_charges_e": {"As": 0.86, "Sb": 3.15, "Te": -0.92}}, "notes_on_the_results": {"remarks": ["1 of the 6 melts showed Bragg peaks at first, and ended amorphous only when cooled again, faster.", "1 of the 6 melts ended with crystallites or stacked layers, and is left out."]}, "run_times": ["r²SCAN+rVV10 relaxation, perturbation theory with a field and Allen–Feldman sums in our DFT code (100 atoms): 3,800 s on 16 vCPUs (AMD EPYC)."]}